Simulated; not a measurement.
{"formula": "HfPd12Al3", "space_group": "P4/mmm", "property": "electric field gradients and quadrupole couplings", "method": {"name": "r²SCAN", "program": "our DFT code", "known_error": "In our tests on 74 crystals, 83 quadrupole couplings of various elements lay typically 10% from the measured ones, and within 25% four times in five, though small ones can be far off."}, "notes": ["The gradients are for atoms at rest. Vzz is the tensor's principal value of largest size. A coupling is the size of eQVzz/h, for the isotope's tabulated quadrupole moment Q (Stone, IAEA, INDC(NDS)-0833, 2021). A site's number counts its element's sites in the structure's order.", "Spin–orbit coupling is left out, which can move the gradients at and beside Hf. In our tests it moved some heavy elements' by next to nothing, and Bi's in Bi₂Se₃ by over half."], "caution": "Some of these results are doubtful; see the notes after them.", "values": {"sites": {"Hf": {"Vzz_1e21_V_per_m2": -0.47, "asymmetry": 0.0, "isotope": "177Hf", "quadrupole_coupling_size_MHz": 38.5, "highest_NQR_line_MHz": 8.24}, "Pd1": {"Vzz_1e21_V_per_m2": -11.3, "asymmetry": 0.0, "isotope": "105Pd", "quadrupole_coupling_size_MHz": 181, "highest_NQR_line_MHz": 54.2}, "Pd2": {"Vzz_1e21_V_per_m2": -4.21, "asymmetry": 0.0, "isotope": "105Pd", "quadrupole_coupling_size_MHz": 67.2, "highest_NQR_line_MHz": 20.2}, "Pd3": {"Vzz_1e21_V_per_m2": -4.38, "asymmetry": 0.0, "isotope": "105Pd", "quadrupole_coupling_size_MHz": 69.9, "highest_NQR_line_MHz": 21.0}, "Pd4": {"Vzz_1e21_V_per_m2": -7.38, "asymmetry": 0.12, "isotope": "105Pd", "quadrupole_coupling_size_MHz": 118, "highest_NQR_line_MHz": 35.2}, "Pd5": {"Vzz_1e21_V_per_m2": -4.98, "asymmetry": 0.03, "isotope": "105Pd", "quadrupole_coupling_size_MHz": 79.4, "highest_NQR_line_MHz": 23.8}, "Al1": {"Vzz_1e21_V_per_m2": -0.04, "asymmetry": 0.0, "Vzz_axis": "along c", "isotope": "27Al", "quadrupole_coupling_size_MHz": 0.149, "highest_NQR_line_MHz": 0.045}, "Al2": {"Vzz_1e21_V_per_m2": 0.03}}}, "structure": {"cell": {"a": 3.92, "c": 15.458}, "sites": [["Hf", "1a", 0, 0, 0], ["Pd", "1c", 0.5, 0.5, 0], ["Pd", "1d", 0.5, 0.5, 0.5], ["Pd", "2h", 0.5, 0.5, 0.253], ["Pd", "4i", 0, 0.5, 0.1297], ["Pd", "4i", 0, 0.5, 0.3768], ["Al", "1b", 0, 0, 0.5], ["Al", "2g", 0, 0, 0.257]], "relaxed_in": "r²SCAN", "starting_structure": "a calculated one from the Alexandria database"}, "ground_state": {"method": "r²SCAN", "program": "our DFT code", "energy_above_hull_meV_per_atom": 32, "magnetic_order": "none"}, "notes_on_the_results": {"notes": ["At Al1, a coarser mesh of k-points changes the gradient by 17%.", "By Löwdin's projections, Al1's p orbital along the axis of Vzz holds 0.67 electrons, and the two across it 0.68 each on average; Al2's p orbital along the axis of Vzz holds 0.68 electrons, and the two across it 0.67 each on average. These counts move charge from anions to cations, so they compare only between sites with like neighbours, and to about 0.03 electron. In our tests an imbalance of under 0.2 electron followed the gradient poorly.", "The gradient at Pd1, Pd2, Pd3, Pd4 and Pd5 is what is left of large parts that cancel. In our repeats of gradients over 0.3 × 10²¹ V/m² that passed our other checks, our DFT code's and VASP's sizes differed by over a quarter at 3 of 36 sites of Pd and 12 of 55 of Pt.", "At Hf, Pd1, Pd2, Pd3, Pd4 and Pd5, a coarser mesh of k-points may change the gradient by up to a quarter, or by 0.04 × 10²¹ V/m² where it is small.", "At Al2 the asymmetry comes out as 0.00, with Vzz along c, and 27Al's coupling and highest NQR line as 0.118 and 0.035 MHz. Only Vzz is given as a value, and it shows only that the gradient is near zero, since in a metal so small a one may be mostly the k-mesh's noise."]}, "run_times": {"this_property": ["Our DFT code, r²SCAN single point with electric field gradients (16 atoms, 768 k-points): 25 s on 16 vCPUs (Intel Xeon).", "Our DFT code, r²SCAN single point with electric field gradients (16 atoms, 392 k-points): 66 s on 4 vCPUs (Intel Xeon).", "Our DFT code, r²SCAN single point (16 atoms, 864 k-points): 24 s on 16 vCPUs (AMD EPYC).", "Together these used 17 vCPU-minutes."]}}